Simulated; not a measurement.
{"formula": "Li3Bi3NpS8", "space_group": "R-3m", "property": "relaxed structure and formation energy", "method": {"name": "r²SCAN", "program": "dft", "known_error": "On compounds of Pa to Cm in our tests, with or without rVV10, it missed over 50 measured formation enthalpies by 0.07 to 0.08 eV per atom and 147 volumes by 2.2% on average."}, "notes": ["A learned potential took the relaxation's first steps, and DFT finished it. No distortion of lower symmetry was looked for, except any that an order of spins or orbitals brings, so the crystal may be unstable against one.", "In our tests the cohesive energies of Th to Cm missed by up to 1 eV per atom.", "Without spin–orbit coupling, which lowers free atoms of Tl, Pb, Bi and Po, the cohesive energy is too high.", "A label such as S1 counts that element's sites, in the structure's order.", "The formation energy is relative to bcc Li, rhombohedral Bi, α-Np and orthorhombic S₈.", "A partly filled 5f shell has several states in r²SCAN, and a calculation can end in one that is up to 0.1 eV per atom above the lowest, with another gap and another ranking of the magnetic orders.", "The moments on neptunium are the spins alone, without the orbital moment, which opposes the spin and is usually as large or larger. The real moments on neptunium, and their order, may be quite different, or they may vanish.", "Neptunium has no stable isotope, so this crystal is radioactive.", "r²SCAN can choose the wrong magnetic order, or give one to a crystal that really has none."], "values": {"formation_energy_eV_per_atom": -1.05, "cohesive_energy_eV_per_atom": 3.69, "band_gap_eV": 1.36, "gap_is_direct": false, "least_direct_gap_eV": 1.46, "density_g_per_cm3": 5.47, "volume_Å3_per_atom": 23.11, "magnetic_order": "antiferromagnetic", "kind_of_order_is_decided_in_this_method": true, "net_moment_μB_per_formula_unit": 0.0, "dimensions_of_bonding": 3, "is_polar": false, "nearest_neighbours_Å": {"Np–S": 2.7, "Li–S": 2.75, "Bi–S": 2.83}, "neighbours": {"Li": "6 S (2 at 2.75 and 4 at 2.76 Å) [LiS₆ octahedron, angles 87 to 93°]", "Bi": "6 S at 2.83 Å [BiS₆ octahedron, angles 85 to 95°]", "Np": "6 S at 2.70 Å [NpS₆ octahedron]", "S1": "3 Li at 2.75 Å and 3 Bi at 2.83 Å", "S2": "1 Np at 2.70 Å, 2 Li at 2.76 Å and 2 Bi at 2.83 Å"}, "shortest_distances_of_other_pairs_Å": {"Li–Bi": 3.89, "Li–Np": 3.89}}, "structure": {"cell": {"a": 8.001, "c": 18.759}, "sites": [["Li", "9d", 0.5, 0, 0.5], ["Bi", "9e", 0.5, 0, 0], ["Np", "3a", 0, 0, 0], ["S", "6c", 0, 0, 0.2461], ["S", "18h", 0.1591, 0.8409, 0.0826]], "relaxed_in": "r²SCAN", "before_relaxation": {"source": "a calculated one from the Alexandria database", "space_group": "R-3m", "cell": {"a": 8.025, "c": 18.799}, "sites": [["Li", "9d", 0.5, 0, 0.5], ["Bi", "9e", 0.5, 0, 0], ["Np", "3a", 0, 0, 0], ["S", "6c", 0, 0, 0.2457], ["S", "18h", 0.1582, 0.8418, 0.0826]]}}, "notes_on_the_results": {"notes": ["Through its 6 S, Li shares edges with 4 Li, 4 Bi and 2 Np, and corners with 6 Bi. Through its 6 S, Bi shares edges with 4 Li, 4 Bi and 2 Np, and corners with 6 Li. Through its 6 S, Np shares edges with 6 Li and 6 Bi.", "No energy above the hull was calculated in this method.", "The spins lie 7.8 Å or more apart and hardly couple, so they would be paramagnetic at all but the lowest temperatures.", "Its gap is called direct or indirect in the zone of the magnetic cell, which is twice as large as the crystal's primitive cell and folds its bands. r²SCAN puts the filled 5f levels of neptunium too high and the empty ones too low, so the real gap may be much wider than r²SCAN's. The calculation leaves out spin–orbit coupling, which may narrow or close its gap. In our tests on 266 insulators with bismuth, it took 0.45 eV off the gap in the median, and up to 1.7.", "The f electrons can settle in several states here, and a plain start needn't reach the lowest. So after a first relaxation and search of the magnetic orders, the DFT code searched for it, on coarse settings and with no symmetry imposed. The r²SCAN structure and order were then found again, starting from that search's orbitals. A lower state may still exist, as in a larger cell. Each search of the orbitals was also tried with a negligible U, of 10⁻⁶ eV, which can change where it ends. The crystal isn't compared with competing phases, since their orbitals weren't searched in that way. The ground state wasn't run with spin–orbit coupling, since such a run can't be started from chosen orbitals here."]}, "run_times": {"relaxation_and_ground_state": ["The learned potential PET-OMat, first guess at the structure, which DFT may not use (15 atoms): 5 s on 4 vCPUs (AMD EPYC).", "r²SCAN single point, 17 runs: from 10 s (15 atoms, 3×3×3 k-mesh, light settings) to 14 min (30 atoms, 64 k-points, spin-polarised) on 4 vCPUs (Intel Xeon), summing to 35 min.", "r²SCAN single point, 5 runs (spin-polarised): from 15 s (30 atoms, 16 k-points, light settings) to 58 s (30 atoms, 64 k-points) on 16 vCPUs (Intel Xeon), summing to 2.7 min.", "r²SCAN single point (30 atoms, 30 k-points, spin-polarised): 3.3 min on 8 vCPUs (Intel Xeon).", "r²SCAN relaxation (15 atoms, 3×3×3 k-mesh, spin-polarised, 6 steps): 27 s on 16 vCPUs (Intel Xeon).", "r²SCAN relaxation (15 atoms, 3×3×3 k-mesh, spin-polarised, 4 steps): 2.4 min on 4 vCPUs (Intel Xeon).", "r²SCAN search for the lowest filling of the orbitals, 2 runs (30 atoms, 4 k-points, spin-polarised, light settings): 70 s to 2.4 min each on 8 vCPUs (Intel Xeon).", "r²SCAN search for the lowest filling of the orbitals, 4 runs (spin-polarised, light settings): from 21 s (15 atoms, 2×2×2 k-mesh) to 5.8 min (30 atoms, 4 k-points) on 4 vCPUs (Intel Xeon), summing to 8.2 min.", "r²SCAN single point with band energies (30 atoms, 64 k-points, bands at 68 k-points, spin-polarised): 3.2 min on 16 vCPUs (Intel Xeon).", "r²SCAN single point with band energies (30 atoms, 64 k-points, bands at 22 k-points, spin-polarised): 14 min on 4 vCPUs (Intel Xeon).", "Together these used 6.6 vCPU-hours."]}}